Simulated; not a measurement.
{"formula": "Na2Pu2TiSe6", "space_group": "C2/m", "property": "orbital make-up of the electronic states", "method": {"name": "r²SCAN+rVV10, with Löwdin's projections of the states", "program": "our DFT code", "known_error": "In our tests on 61 crystals, our DFT code and VASP agreed within 0.05 eV on a centre and 1 point on a share nine times in ten, but another choice of orbitals often changes a share by 10 to 60% of itself, and typically moves a centre by 0.1 eV, or by 0.3 for an early metal's d and 0.7 for a metal's p."}, "notes": ["Our DFT code projects the states on free atoms' orbitals, made orthogonal by Löwdin's method, and our own script averages over energy, so counts and shares are approximate.", "A shell's centre is the mean energy of the middle 80% of its filled states, over all its element's atoms, and its marks are the means around their 10% and 90% points. Its count includes its share of the bonds, so a formally empty shell has one too.", "Energies are from the Fermi level, and states are counted down to −12 eV, or −17 for Pu 6d, Ti 3d and Se 4p. A shell may have gaps between its marks, so its centre is a mean and needn't be a level. Weight in a distant band can pull a mark far out, and the centre too.", "In reality the 5f states of Pu are much changed by spin–orbit coupling and by correlation, which are left out, so their figures are only a rough guide.", "Densities of states are of both spins, and are converged to about 5%, except beside narrow peaks and in dips. Those at the Fermi level are averaged over about 0.1 eV, so beside a steep edge they take in its tail.", "The rest of the states lies in shells that aren't named, such as most elements' outer s, or in no orbital, as between the atoms. Most metals' empty p shells aren't projected on, so their neighbours' counts and shares take in part of that weight.", "The d shell of Pu is wide enough to take in part of the neighbours' states, so its weight in the filled states and at the Fermi level can be too high.", "These states are calculated without spin–orbit coupling, which would split Se 4p.", "The remaining notes are on the crystal's structure and ground state.", "A partly filled 5f shell has several states in r²SCAN, and a calculation can end in one that is up to 0.1 eV per atom above the lowest, with another gap and another ranking of the magnetic orders.", "r²SCAN puts the filled 5f levels of plutonium too high and the empty ones too low, which can close a gap, and then makes its magnetic order unreliable.", "r²SCAN+rVV10 can give a metal moments that are too large, or that the real one lacks, and can choose the wrong order."], "caution": "The crystal's structure or ground state is in some doubt; see the notes after the results.", "values": {"filled_shells": {"Pu 6d": {"electrons_per_atom": 2.1, "centre_eV": null, "lower_mark_eV": null, "upper_mark_eV": -2.0}, "Pu 5f": {"electrons_per_atom": 5.3, "centre_eV": -0.99, "lower_mark_eV": -2.2, "upper_mark_eV": -0.4}, "Ti 3d": {"electrons_per_atom": 2.5, "centre_eV": -3.22, "lower_mark_eV": null, "upper_mark_eV": -1.5}, "Se 4p": {"electrons_per_atom": 4.6, "centre_eV": -2.91, "lower_mark_eV": -4.3, "upper_mark_eV": -1.7}}, "states_at_the_fermi_level_per_eV_per_atom": 0.037, "mean_states_per_eV_per_atom_in_ranges_from_the_fermi_level": {"−1.5 to 0 eV": 0.65, "−0.3 to 0 eV": 0.044, "0 to 0.3 eV": 0.42, "0 to 1.5 eV": 0.61}, "shares_at_the_fermi_level_percent": {"Ti 3d": 48, "Pu 5f": 30, "Se 4p": 14, "Pu 6d": 5, "the rest": 3}, "states_at_the_fermi_level_per_eV_per_atom_of_its_element": {"Pu 6d": 0.011, "Pu 5f": 0.061, "Ti 3d": 0.19, "Se 4p": 0.01}}, "structure": {"cell": {"a": 7.099, "b": 11.981, "c": 7.198, "beta": 109.48}, "sites": [["Na", "4g", 0, 0.1729, 0], ["Pu", "4h", 0, 0.3332, 0.5], ["Ti", "2c", 0, 0, 0.5], ["Se", "4i", 0.2231, 0, 0.2778], ["Se", "8j", 0.2311, 0.1521, 0.7268]], "relaxed_in": "r²SCAN+rVV10", "starting_structure": "a calculated one from the Alexandria database"}, "ground_state": {"method": "r²SCAN+rVV10", "program": "our DFT code", "energy_above_hull_meV_per_atom": 62, "magnetic_order": "ferromagnetic", "kind_of_order_is_decided_in_this_method": false}, "notes_on_the_results": {"notes": ["Part of Pu 6d lies far down, among the s bands, which pull its lower mark down to −13.0 eV, and can pull its centre too, which comes out at −4.96 eV, so neither is given as a value.", "Part of Ti 3d lies far down, among the s bands, which pull its lower mark down to −6.2 eV, so that isn't given as a value.", "Within 1.5 eV of the Fermi level the density of states, per eV and atom and averaged over about 0.1 eV, is highest (1.87) at +0.60 eV. It stays above half of that from +0.43 to +0.72 eV. Unaveraged, it is under 0.002, as in a gap or a very light band, from about +1.12 to +1.52 eV.", "The remaining notes are on the crystal's structure and ground state.", "The ground state's moments on plutonium are the spins alone, without the orbital moments that spin–orbit coupling brings. The real moments on plutonium, and their order, may be quite different, or they may vanish.", "The magnetic order is undecided, since the lowest states are too close to rank with confidence.", "The ground state's bands, in r²SCAN+rVV10, touch or overlap only slightly, and that functional can close a real gap.", "Spin–orbit coupling takes the ground state's density of states at the Fermi level from 0.04 to 0.10 per eV per atom."]}, "run_times": {"this_property": ["Our DFT code, r²SCAN+rVV10 single point with density of states (11 atoms, 6×6×6 k-mesh, 1,210-point k-mesh for the density of states, spin-polarised): 2.5 min on 16 vCPUs (AMD EPYC)."]}}